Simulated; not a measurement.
{"material": "ZnO with Li on 4.17% of the cation sites and compensating vacancies on 2.08% of the O sites, stress-free", "series": ["ZnO with 2n Li on cation sites and n anion vacancies, in a cell of 48 formula units, stress-free: the number n changes"], "method": "Plane-wave PAW DFT in our DFT code, with static nuclei, in a neutral periodic cell of 48 formula units, Zn46Li2O47. Structures were searched with the learned potential PET-MAD, which also proposed the steps, and relaxed on r²SCAN+rVV10's forces at the k-point (¼, ¼, ¼). Values in r²SCAN, PBEsol and LDA are each relaxed again in that functional, on its own lattice, and HSE06's are single points on the r²SCAN+rVV10 structures. Energies, gaps and charges are taken on four k-points that include Γ, after a search for lower electronic states, which also tries spin in the main method, and in the others if the gap is narrow. A gap is between the last filled and the first empty level there, a defect's included. The smooth cutoff is centred at 570 eV, or 510 eV in HSE06. The cell's size and c/a are free, and it keeps its hexagonal shape. The cations are in one fixed quasi-random arrangement. Coordinations are Hoppe's effective ones, with their weighted bond lengths. The dopants' and vacancies' sites aren't searched again in the reversed state, so it can differ in energy. Uniform reversal is a climbing elastic band on which the columns of atoms along c are held in step. The atoms are otherwise free. A barrier is its top over the starting state. That top wasn't tested for a second unstable direction, so a lower way may lie beside it. The polarisation is half the charge that a reversal moves along c, by Berry phases. Those phases, and the images' and the reversed state's energies, are at (¼, ¼, ¼). The steepest slope is the field along c at which the band's own path would run downhill throughout. Nothing is relaxed in a field, so it only estimates the intrinsic coercive field. Real films switch by nuclei and moving walls, at lower fields. The free path holds no atoms, and its barrier depends on the cell's size. It was searched with PET-MAD, on which its way between the saddles rests. The other methods have only the saddle that is highest in the main one.", "known_errors": ["The checks against measurements give mean differences, for r²SCAN+rVV10 unless another method is named. Our marks were set beforehand. A value's is in brackets, and changes between compositions or stresses have to be within 50% of their size, with 80% going the right way.", "The polarisation, against the remanent one of AlScN, AlBN, AlYN, AlGdN, GaScN and ZnMgO films: 7% off on 15 values (mark 10%); the changes are 37% off; 6 of 6 go the right way. This met our marks.", "The steepest slope of a uniform reversal's energy against its polarisation, in stress-free cells, against alloy films' coercive fields: 4.0 times as large on 9 values (mark 50%). This missed our marks. In clamped AlScN it's 6 times. Films switch by nuclei and moving walls.", "That slope's relative changes, against those of coercive fields: the changes are 39% off; 12 of 14 go the right way. This met our marks.", "Barriers have no measured values. Other dopants weren't checked, nor the effects of vacancies.", "VASP's r²SCAN+rVV10 differs by 1% on 6 barriers (of 228 meV per formula unit on average).", "In undoped crystals, on 24 barriers (of 409 meV per formula unit on average), the differences from the RPA are 3% for r²SCAN+rVV10, 4% for r²SCAN, 8% for PBEsol, 4% for LDA and 2% for HSE06.", "The free path is searched twice, the second time harder, and the lower sound one is kept. ", "Our DFT code warns that the Berry phases' mesh is coarse, but 2×2×4 k-points changed 7 polarisations by 0.2% at most.", "Another quasi-random arrangement of the dopants changed 12 uniform barriers by 4% on average, and 19 meV per formula unit at most."], "starting_state": {"r²SCAN+rVV10": {"a_A": 3.23, "c_A": 5.193, "c_over_a": 1.608, "mean_u": 0.3811, "least_and_most_buckling_of_a_column_A": [0.29, 0.66], "volume_per_cation_site_A3": 23.46, "by_element": {"Zn": {"coordination": 3.9, "bond_A": 1.961, "bader_charge_e": 1.28}, "Li": {"coordination": 3.5, "bond_A": 1.916, "bader_charge_e": 0.89}, "O": {"coordination": 4.0, "bond_A": 1.961, "bader_charge_e": -1.29}}}, "gap_eV": {"r²SCAN+rVV10": 1.18, "HSE06": 2.51}}, "uniform_reversal": {"by the layered hexagonal structure": {"motion": "Each buckled layer flattens, and buckles the other way.", "barrier_meV_per_formula_unit": {"r²SCAN+rVV10": 86.7, "r²SCAN": 98.1, "PBEsol": 101.8, "LDA": 102.2, "HSE06": 111.2}, "polarisation_uC_per_cm2": {"r²SCAN+rVV10": 82.6, "r²SCAN": 82.0, "PBEsol": 82.7, "LDA": 85.2}, "steepest_slope_as_a_field_there_and_back_MV_per_cm": {"r²SCAN+rVV10": [16.4, 15.9], "r²SCAN": [17.7, 17.3], "PBEsol": [18.7, 17.9], "LDA": [18.8, 18.2]}, "reversed_state's_energy_meV_per_formula_unit": {"r²SCAN+rVV10": 0.2, "r²SCAN": 0.4, "PBEsol": 0.2, "LDA": 0.4}, "r²SCAN+rVV10": {"anions'_mean_travel_against_the_cations_A": 1.242, "effective_charge_of_an_anion_over_that_travel_e": -1.99, "images": {"charge_switched_uC_per_cm2": [0.0, 5.8, 13.4, 23.3, 37.1, 53.5, 71.8, 102.9, 125.0, 140.6, 151.5, 159.3, 165.1], "energy_meV_per_formula_unit": [0.0, 6.1, 22.6, 45.9, 69.7, 83.7, 87.0, 85.3, 71.7, 47.5, 23.1, 6.3, 0.2], "largest_force_left_eV_per_A": 0.04}}, "top": {"r²SCAN+rVV10": {"a_A": 3.415, "c_A": 4.434, "c_over_a": 1.298, "mean_u": 0.4871, "least_and_most_buckling_of_a_column_A": [0.0, 0.06], "volume_per_cation_site_A3": 22.39, "by_element": {"Zn": {"coordination": 4.3, "bond_A": 2.015, "bader_charge_e": 1.3}, "Li": {"coordination": 3.7, "bond_A": 1.993, "bader_charge_e": 0.9}, "O": {"coordination": 4.4, "bond_A": 2.014, "bader_charge_e": -1.31}}}, "gap_eV": {"r²SCAN+rVV10": 1.28, "HSE06": 2.55}}}}, "lowest_free_path_found": {"search": "PET-MAD relaxed 10 paths, towards 1 reversed state. The one that was kept, by its r²SCAN+rVV10 top, began as the route by the layered hexagonal structure, taken by single columns. It has 21 high summits in PET-MAD, of which r²SCAN+rVV10 refined 2.", "barrier_meV_per_formula_unit": {"r²SCAN+rVV10": 57.3, "r²SCAN": 52.8, "PBEsol": 51.1, "LDA": 57.5, "HSE06": 46.8}, "r²SCAN+rVV10": {"barrier_eV_per_cell": 2.75, "barrier_over_the_lowest_uniform_one": 0.66, "columns_at_the_top": {"under a fifth of the way": 10, "on their way": 2, "over four fifths of the way": 12}}, "top": {"r²SCAN+rVV10": {"a_A": 3.254, "c_A": 5.211, "c_over_a": 1.601, "mean_u": 0.5132, "least_and_most_buckling_of_a_column_A": [-0.68, 0.69], "volume_per_cation_site_A3": 23.9, "by_element": {"Zn": {"coordination": 3.9, "bond_A": 1.959, "bader_charge_e": 1.28}, "Li": {"coordination": 3.5, "bond_A": 1.908, "bader_charge_e": 0.89}, "O": {"coordination": 3.9, "bond_A": 1.958, "bader_charge_e": -1.3}}}, "gap_eV": {"r²SCAN+rVV10": 1.2, "HSE06": 2.55}}}, "changes": {"from": "ZnO, stress-free", "the barrier to uniform reversal by the layered hexagonal structure, in meV per formula unit": {"r²SCAN+rVV10": -20.9, "r²SCAN": -20.7, "PBEsol": -19.9, "LDA": -22.2, "HSE06": -20.0, "methods_agree_on_the_sign": "yes"}, "the barrier on the lowest free path found, in meV per formula unit": {"r²SCAN+rVV10": -9.6, "r²SCAN": -9.1, "PBEsol": -8.7, "LDA": -9.7, "HSE06": -8.9, "methods_agree_on_the_sign": "yes"}, "the polarisation that reverses by the layered hexagonal structure, in μC/cm²": {"r²SCAN+rVV10": -2.8, "r²SCAN": -2.9, "PBEsol": -2.9, "LDA": -3.1, "methods_agree_on_the_sign": "yes"}}, "r²SCAN+rVV10_structure_at_the_top_by_the_layered_hexagonal_structure": {"cell_A": [[10.244, 0.0, 0.0], [0.0, 11.829, 0.0], [0.0, 0.0, 8.868]], "fractional_positions": {"Zn": "0.0008 0.9998 0.9722; 0.1682 0.2492 0.9718; 0.0000 0.1663 0.2235; 0.1640 0.4136 0.2244; 0.0015 0.0004 0.4754; 0.1683 0.2490 0.4754; 0.0001 0.1671 0.7241; 0.1671 0.4167 0.7231; 0.0002 0.5003 0.9718; 0.1631 0.7533 0.9732; 0.9964 0.6671 0.2252; 0.1669 0.9198 0.2332; 0.0005 0.5000 0.4758; 0.1666 0.7520 0.4740; 0.9983 0.6671 0.7226; 0.1691 0.9183 0.7146; 0.3302 0.0010 0.9707; 0.4991 0.2485 0.9718; 0.3314 0.1673 0.2320; 0.5040 0.4131 0.2250; 0.4987 0.2480 0.4755; 0.3339 0.1641 0.7154; 0.5035 0.4162 0.7226; 0.3359 0.4962 0.9739; 0.5026 0.7499 0.9603; 0.3094 0.6539 0.2196; 0.4978 0.9424 0.2272; 0.3358 0.4989 0.4733; 0.5013 0.7505 0.4809; 0.3318 0.6658 0.7282; 0.4984 0.9188 0.7226; 0.6691 0.9994 0.9747; 0.8334 0.2506 0.9724; 0.6691 0.1702 0.2244; 0.8346 0.4167 0.2243; 0.6666 0.9983 0.4732; 0.8336 0.2502 0.4751; 0.6666 0.1658 0.7233; 0.8322 0.4174 0.7234; 0.6670 0.5017 0.9821; 0.8307 0.7496 0.9816; 0.8364 0.9162 0.2254; 0.6668 0.5019 0.4659; 0.8303 0.7498 0.4665; 0.6692 0.6653 0.7218; 0.8343 0.9152 0.7227", "Li": "0.3322 0.9994 0.4767; 0.6899 0.6543 0.2270", "O": "0.0005 0.0006 0.2164; 0.1657 0.2497 0.2161; 0.0001 0.1674 0.4672; 0.1682 0.4178 0.4688; 0.9997 0.0006 0.7178; 0.1669 0.2505 0.7177; 0.9999 0.1671 0.9670; 0.1677 0.4177 0.9653; 0.0013 0.5010 0.2166; 0.1608 0.7532 0.2159; 0.0007 0.6668 0.4698; 0.1667 0.9162 0.4727; 0.0004 0.5000 0.7177; 0.1703 0.7472 0.7180; 0.9989 0.6671 0.9645; 0.1651 0.9161 0.9616; 0.3267 0.0040 0.2075; 0.5000 0.2475 0.2163; 0.3334 0.1659 0.4707; 0.5007 0.4158 0.4695; 0.3375 0.9977 0.7261; 0.5009 0.2500 0.7177; 0.3336 0.1678 0.9632; 0.5021 0.4162 0.9646; 0.3338 0.4922 0.2164; 0.3385 0.6685 0.4445; 0.5021 0.9105 0.4458; 0.3352 0.5036 0.7175; 0.4971 0.7508 0.7202; 0.3382 0.6686 0.9896; 0.5015 0.9111 0.9905; 0.6732 0.0042 0.2163; 0.8351 0.2510 0.2167; 0.6670 0.1653 0.4691; 0.8341 0.4171 0.4686; 0.6632 0.9969 0.7182; 0.8329 0.2502 0.7176; 0.6670 0.1657 0.9653; 0.8331 0.4177 0.9657; 0.6677 0.4963 0.2195; 0.8347 0.7517 0.2198; 0.6617 0.6684 0.4608; 0.8337 0.9172 0.4704; 0.6671 0.5020 0.7150; 0.8315 0.7490 0.7148; 0.6628 0.6681 0.9744; 0.8337 0.9156 0.9643"}}, "run_times": ["one route's r²SCAN+rVV10 relaxations and elastic bands in our DFT code, with starts and steps from PET-MAD (95 atoms): 854 s on 8 vCPUs (AMD EPYC 9755).", "a search for paths with PET-MAD, and its r²SCAN+rVV10 saddles in our DFT code, 2 runs (95 atoms): 1,708 to 5,076 s each on 16 vCPUs (AMD EPYC 9755, Intel Xeon 6975P-C).", "r²SCAN+rVV10 single points in our DFT code, with a search for lower electronic states and Bader charges (95 atoms): 591 s on 8 vCPUs (AMD EPYC 9755).", "the phases, bands and saddle relaxed again in r²SCAN, in our DFT code, with steps from PET-MAD (95 atoms): 420 s on 8 vCPUs (AMD EPYC 9755).", "r²SCAN single points in our DFT code, with a search for lower electronic states (95 atoms): 141 s on 8 vCPUs (AMD EPYC 9755).", "the phases, bands and saddle relaxed again in PBEsol, in our DFT code, with steps from PET-MAD (95 atoms): 394 s on 8 vCPUs (AMD EPYC 9755).", "PBEsol single points in our DFT code, with a search for lower electronic states (95 atoms): 212 s on 8 vCPUs (AMD EPYC 9755).", "the phases, bands and saddle relaxed again in LDA, in our DFT code, with steps from PET-MAD (95 atoms): 462 s on 8 vCPUs (AMD EPYC 9755).", "LDA single points in our DFT code, with a search for lower electronic states (95 atoms): 99 s on 8 vCPUs (AMD EPYC 9755).", "HSE06 single points in our DFT code, with a search for lower electronic states (95 atoms): 39 s on one H100.", "r²SCAN+rVV10 single points in our DFT code, with a search for lower electronic states and Berry phases (95 atoms): 257 s on 8 vCPUs (AMD EPYC 9755).", "r²SCAN single points in our DFT code, with a search for lower electronic states and Berry phases (95 atoms): 195 s on 8 vCPUs (AMD EPYC 9755).", "PBEsol single points in our DFT code, with a search for lower electronic states and Berry phases (95 atoms): 146 s on 8 vCPUs (AMD EPYC 9755).", "LDA single points in our DFT code, with a search for lower electronic states and Berry phases (95 atoms): 163 s on 8 vCPUs (AMD EPYC 9755)."]}